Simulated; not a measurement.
{"formula": "CaZrAl4", "space_group": "F-43m", "property": "electric field gradients and quadrupole couplings", "method": {"name": "r²SCAN", "program": "dft", "known_error": "In our tests on 74 crystals, 83 quadrupole couplings of various elements lay typically 10% from the measured ones, and within 25% four times in five, though small ones can be far off."}, "notes": ["The gradients are for atoms at rest. Vzz is the tensor's principal value of largest size. A coupling is the size of eQVzz/h, for the isotope's tabulated quadrupole moment Q (Stone, IAEA, INDC(NDS)-0833, 2021)."], "values": {"sites": {"Ca": {"Vzz_1e21_V_per_m2": 0.0}, "Zr": {"Vzz_1e21_V_per_m2": 0.0}, "Al": {"Vzz_1e21_V_per_m2": 0.94, "asymmetry": 0.0, "Vzz_axis": "along ⟨111⟩", "isotope": "27Al", "quadrupole_coupling_size_MHz": 3.34, "highest_NQR_line_MHz": 1.0}}}, "structure": {"cell": {"a": 7.706}, "sites": [["Ca", "4a", 0, 0, 0], ["Zr", "4c", 0.25, 0.25, 0.25], ["Al", "16e", 0.6245, 0.6245, 0.6245]], "relaxed_in": "r²SCAN", "starting_structure": "a calculated one from the Alexandria database"}, "ground_state": {"method": "r²SCAN", "program": "dft", "energy_above_hull_meV_per_atom": 94, "magnetic_order": "none"}, "notes_on_the_results": {"notes": ["Among the atoms of Al, Vzz lies along 4 different directions.", "By Löwdin's projections, Al's p orbital along the axis of Vzz holds 0.67 electrons, and the two across it 0.85 each on average. These counts move charge from anions to cations, so they compare only between sites with like neighbours, and to about 0.03 electron. In our tests an imbalance of under 0.2 electron followed the gradient poorly."]}, "run_times": {"this_property": ["r²SCAN single point with electric field gradients, 2 runs (6 atoms): 9 s (12×12×12 k-mesh) and 15 s (15×15×15 k-mesh) on 4 vCPUs (AMD EPYC).", "r²SCAN single point (6 atoms, 9×9×9 k-mesh): 7 s on 4 vCPUs (Intel Xeon).", "Together these used 2.1 vCPU-minutes."]}}